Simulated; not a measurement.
{"formula": "SiO2", "space_group": "P-1", "property": "electric field gradients and quadrupole couplings", "method": {"name": "r²SCAN", "program": "dft", "known_error": "In our tests on 74 crystals, 83 quadrupole couplings of various elements lay typically 10% from the measured ones, and within 25% four times in five, though small ones can be far off."}, "notes": ["The gradients are for atoms at rest. Vzz is the tensor's principal value of largest size. A coupling is the size of eQVzz/h, for the isotope's tabulated quadrupole moment Q (Stone, IAEA, INDC(NDS)-0833, 2021). A site's number counts its element's sites in the structure's order.", "The remaining notes are on the crystal's structure and ground state.", "The gap in r²SCAN is typically 20 to 30% too narrow, by our tests."], "caution": "Some of these results are doubtful; see the notes after them.", "values": {"sites": {"Si1": {"Vzz_1e21_V_per_m2": -0.92, "asymmetry": 0.24}, "Si2": {"Vzz_1e21_V_per_m2": -0.77, "asymmetry": 0.75}, "Si3": {"Vzz_1e21_V_per_m2": -1.09, "asymmetry": 0.29}, "Si4": {"Vzz_1e21_V_per_m2": 0.98, "asymmetry": 0.99}, "Si5": {"Vzz_1e21_V_per_m2": 0.79, "asymmetry": 0.99}, "Si6": {"Vzz_1e21_V_per_m2": 0.92, "asymmetry": 0.45}, "Si7": {"Vzz_1e21_V_per_m2": -0.81, "asymmetry": 0.78}, "Si8": {"Vzz_1e21_V_per_m2": -0.99, "asymmetry": 0.26}, "O1": {"Vzz_1e21_V_per_m2": 9.75, "asymmetry": 0.01, "Vzz_axis": "towards a neighbouring Si", "isotope": "17O", "quadrupole_coupling_size_MHz": 6.04, "highest_NQR_line_MHz": 1.81}, "O2": {"Vzz_1e21_V_per_m2": 8.76, "asymmetry": 0.36, "Vzz_axis": "at 22° to its shortest bond (to Si)", "isotope": "17O", "quadrupole_coupling_size_MHz": 5.42, "highest_NQR_line_MHz": 1.59}, "O3": {"Vzz_1e21_V_per_m2": 9.18, "asymmetry": 0.25, "Vzz_axis": "at 19° to its shortest bond (to Si)", "isotope": "17O", "quadrupole_coupling_size_MHz": 5.68, "highest_NQR_line_MHz": 1.68}, "O4": {"Vzz_1e21_V_per_m2": 9.35, "asymmetry": 0.14, "Vzz_axis": "at 16° to its shortest bond (to Si)", "isotope": "17O", "quadrupole_coupling_size_MHz": 5.79, "highest_NQR_line_MHz": 1.73}, "O5": {"Vzz_1e21_V_per_m2": 8.8, "asymmetry": 0.31, "Vzz_axis": "at 21° to its shortest bond (to Si)", "isotope": "17O", "quadrupole_coupling_size_MHz": 5.44, "highest_NQR_line_MHz": 1.6}, "O6": {"Vzz_1e21_V_per_m2": 9.81, "asymmetry": 0.07, "Vzz_axis": "towards a neighbouring Si", "isotope": "17O", "quadrupole_coupling_size_MHz": 6.07, "highest_NQR_line_MHz": 1.82}, "O7": {"Vzz_1e21_V_per_m2": 9.21, "asymmetry": 0.04, "Vzz_axis": "at 15° to its shortest bond (to Si)", "isotope": "17O", "quadrupole_coupling_size_MHz": 5.7, "highest_NQR_line_MHz": 1.71}, "O8": {"Vzz_1e21_V_per_m2": 9.8, "asymmetry": 0.01, "Vzz_axis": "towards a neighbouring Si", "isotope": "17O", "quadrupole_coupling_size_MHz": 6.07, "highest_NQR_line_MHz": 1.82}, "O9": {"Vzz_1e21_V_per_m2": 9.25, "asymmetry": 0.15, "Vzz_axis": "at 17° to its shortest bond (to Si)", "isotope": "17O", "quadrupole_coupling_size_MHz": 5.73, "highest_NQR_line_MHz": 1.71}, "O10": {"Vzz_1e21_V_per_m2": 9.81, "asymmetry": 0.1, "Vzz_axis": "towards a neighbouring Si", "isotope": "17O", "quadrupole_coupling_size_MHz": 6.07, "highest_NQR_line_MHz": 1.82}, "O11": {"Vzz_1e21_V_per_m2": 8.93, "asymmetry": 0.27, "Vzz_axis": "at 21° to its shortest bond (to Si)", "isotope": "17O", "quadrupole_coupling_size_MHz": 5.53, "highest_NQR_line_MHz": 1.64}, "O12": {"Vzz_1e21_V_per_m2": 9.29, "asymmetry": 0.09, "Vzz_axis": "at 14° to its shortest bond (to Si)", "isotope": "17O", "quadrupole_coupling_size_MHz": 5.75, "highest_NQR_line_MHz": 1.72}, "O13": {"Vzz_1e21_V_per_m2": 9.1, "asymmetry": 0.24, "Vzz_axis": "at 19° to its shortest bond (to Si)", "isotope": "17O", "quadrupole_coupling_size_MHz": 5.64, "highest_NQR_line_MHz": 1.67}, "O14": {"Vzz_1e21_V_per_m2": 9.89, "asymmetry": 0.02, "Vzz_axis": "towards a neighbouring Si", "isotope": "17O", "quadrupole_coupling_size_MHz": 6.12, "highest_NQR_line_MHz": 1.84}, "O15": {"Vzz_1e21_V_per_m2": 9.18, "asymmetry": 0.18, "Vzz_axis": "at 14° to its shortest bond (to Si)", "isotope": "17O", "quadrupole_coupling_size_MHz": 5.68, "highest_NQR_line_MHz": 1.69}, "O16": {"Vzz_1e21_V_per_m2": 9.33, "asymmetry": 0.2, "Vzz_axis": "at 17° to its shortest bond (to Si)", "isotope": "17O", "quadrupole_coupling_size_MHz": 5.77, "highest_NQR_line_MHz": 1.72}}}, "structure": {"cell": {"a": 7.376, "b": 11.418, "c": 11.572, "alpha": 104.87, "beta": 94.34, "gamma": 96.11}, "sites": [["Si", "2i", 0.0429, 0.2385, 0.0688], ["Si", "2i", 0.0793, 0.5355, 0.7413], ["Si", "2i", 0.2206, 0.4109, 0.9296], ["Si", "2i", 0.3007, 0.5585, 0.377], ["Si", "2i", 0.3331, 0.8654, 0.0569], ["Si", "2i", 0.3776, 0.6364, 0.1415], ["Si", "2i", 0.4065, 0.1435, 0.1447], ["Si", "2i", 0.4338, 0.6403, 0.6412], ["O", "2i", 0.0202, 0.6582, 0.8247], ["O", "2i", 0.0807, 0.5253, 0.367], ["O", "2i", 0.1051, 0.4373, 0.8176], ["O", "2i", 0.1145, 0.297, 0.9651], ["O", "2i", 0.1317, 0.8631, 0.9896], ["O", "2i", 0.2016, 0.1761, 0.1239], ["O", "2i", 0.2419, 0.5303, 0.0435], ["O", "2i", 0.2685, 0.5681, 0.6892], ["O", "2i", 0.3265, 0.7689, 0.1369], ["O", "2i", 0.3573, 0.624, 0.275], ["O", "2i", 0.3717, 0.6497, 0.5076], ["O", "2i", 0.3911, 0.4332, 0.3598], ["O", "2i", 0.3989, 0.0012, 0.142], ["O", "2i", 0.4167, 0.3772, 0.8908], ["O", "2i", 0.4772, 0.8272, 0.9597], ["O", "2i", 0.4922, 0.7766, 0.7267]], "relaxed_in": "r²SCAN", "starting_structure": "a calculated one from the Materials Project"}, "ground_state": {"method": "r²SCAN", "program": "dft", "energy_above_hull_meV_per_atom": 19, "magnetic_order": "none"}, "notes_on_the_results": {"notes": ["By Löwdin's projections, O10's p orbital along the axis of Vzz holds 1.59 electrons, and the two across it 1.82 each on average; O14's p orbital along the axis of Vzz holds 1.60 electrons, and the two across it 1.83 each on average; O6's p orbital along the axis of Vzz holds 1.59 electrons, and the two across it 1.82 each on average. These counts move charge from anions to cations, so they compare only between sites with like neighbours, and to about 0.03 electron. In our tests such counts followed large changes of a gradient, but not always those of about 10%.", "Where the asymmetry is near 1, Vzz's sign and axis say little.", "The remaining notes are on the crystal's structure and ground state.", "The crystal lies 19 meV per atom above another structure of this formula, a measured one (COD 9005017) in space group P3_221."]}, "run_times": {"this_property": ["r²SCAN single point with electric field gradients (48 atoms, 48 k-points): 23 s on 16 vCPUs (AMD EPYC).", "r²SCAN single point (48 atoms, 48 k-points): 55 s on 16 vCPUs (AMD EPYC).", "Together these used 21 vCPU-minutes."]}}